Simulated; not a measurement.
{"formula": "Sr4Se3S", "space_group": "R-3m", "property": "self-trapping of a carrier as a small polaron", "of": {"carrier": "electron"}, "method": {"name": "r²SCAN+rVV10 supercell at one k-point, searched from several distortions in PBEsol, with the carrier's self-interaction avoided by taking its energy from an orbital of the distorted, neutral cell and its forces from a run with a twentieth of it", "program": "VASP 6.6.1, with our DFT code for the permittivities", "known_error": "In 34 cases in oxides and halides, of which only three were free holes, it agreed with measurement on whether a carrier traps itself."}, "notes": ["A starting distortion around a single atom was calculated for Sr, and for no other element.", "Only a few of the crystal's bonds and sites were distorted, so a trap elsewhere isn't ruled out.", "The remaining notes are on the crystal's structure and ground state.", "The gap in r²SCAN+rVV10 is typically 20 to 30% too narrow, by our tests."], "structure": {"cell": {"a": 4.373, "c": 42.869}, "sites": [["Sr", "6c", 0, 0, 0.127], ["Sr", "6c", 0, 0, 0.3757], ["Se", "3a", 0, 0, 0], ["Se", "6c", 0, 0, 0.2486], ["S", "3b", 0, 0, 0.5]], "relaxed_in": "r²SCAN+rVV10", "starting_structure": "a calculated one from the Materials Project"}, "values": {"trapping_energy_eV": 0.0}, "ground_state": {"method": "r²SCAN+rVV10", "program": "our DFT code", "energy_above_hull_meV_per_atom": 4, "magnetic_order": "none"}, "notes_on_the_results": {"notes": ["The supercell has 56 atoms, and its images lie 11.6 Å apart. In that cell, at one mean-value k-point, away from Γ, VASP relaxed three starting distortions with PBEsol, in which none bound the electron, and then the likeliest of them with r²SCAN+rVV10. In r²SCAN+rVV10, at that k-point, the undistorted cell's lowest empty orbital is 83% on Sr and 15% on Se, counting only what lies within spheres about the atoms, which would miss much of it if it is s-like.", "No self-trapped electron was found. From the likeliest starting structure it spread too far to count as localised in both functionals, even when the forces that it exerts on the atoms were artificially increased. So the trapping energy is given as 0. A large polaron, wider than the cell, isn't ruled out."]}, "run_times": {"this_property": ["Our DFT code, r²SCAN single point, 2 runs (8 atoms): 5 s (49 k-points) and 12 s (196 k-points) on 4 vCPUs (AMD EPYC).", "Our DFT code, r²SCAN single point with band energies, 2 runs (8 atoms, 49 k-points): 9 s (bands at 9 k-points) and 11 s (bands at 41 k-points) on 4 vCPUs (AMD EPYC).", "Our DFT code, r²SCAN DFPT Γ-point phonons, permittivity and Born charges with their ground state (8 atoms, 49 k-points, further k-points of its own for the field's response): 14 s on 16 vCPUs (AMD EPYC).", "pydefect, finite-size charge corrections: 4 s on 4 vCPUs (Intel Xeon)."]}}